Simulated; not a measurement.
{"formula": "MgTi3S6", "space_group": "P-3m1", "property": "Bader charges", "method": {"name": "r²SCAN+rVV10, with Bader's analysis of the density", "program": "our DFT code", "known_error": "In our tests on over 100 crystals, our DFT code's and VASP's mean charges of an element differed by 0.01 e in the median, and by about 0.3 e at most, in perchlorates, where our DFT code's match a calculation with all the electrons."}, "notes": ["Sites are numbered by element in the order of the structure's list, and are given only where an element's atoms differ by 0.05 e or more.", "A Bader charge is not an oxidation state: in a salt it's usually smaller, and in an alloy it also counts how the atoms share the space.", "Our own script averages the atoms' charges, and gives any maximum of the density on a bond between two like atoms of a non-metal or metalloid to those atoms.", "Electrons between the atoms, as in an electride, count as an atom's unless the density has a maximum there.", "The remaining notes are on the crystal's structure and ground state.", "Without a U, r²SCAN+rVV10 can turn an insulating sulfide or selenide with moments into a metal, as r²SCAN did GaV₄S₈ in our tests, though most such metals had no gap in HSE06 either.", "r²SCAN+rVV10 can give a metal moments that are too large, or that the real one lacks, and can choose the wrong order."], "caution": "The crystal's structure or ground state is in some doubt; see the notes after the results.", "structure": {"cell": {"a": 3.481, "c": 17.582}, "sites": [["Mg", "1a", 0, 0, 0], ["Ti", "1b", 0, 0, 0.5], ["Ti", "2c", 0, 0, 0.182], ["S", "2d", "1/3", "2/3", 0.0886], ["S", "2d", "1/3", "2/3", 0.4215], ["S", "2d", "1/3", "2/3", 0.7454]], "relaxed_in": "r²SCAN+rVV10", "starting_structure": "a calculated one from the Materials Project"}, "values": {"mean_charges_e": {"Mg": 1.7, "Ti": 1.75, "S": -1.16}, "charges_of_unlike_sites_e": {"Ti1": 1.87, "Ti2": 1.69, "S1": -1.53, "S2": -0.95, "S3": -1.0}, "mean_basin_volumes_Å3": {"Mg": 5.3, "Ti": 9.3, "S": 25.2}}, "ground_state": {"method": "r²SCAN+rVV10", "program": "our DFT code", "energy_above_hull_meV_per_atom": 99, "magnetic_order": "ferromagnetic", "kind_of_order_is_decided_in_this_method": false}, "notes_on_the_results": {"notes": ["The remaining notes are on the crystal's structure and ground state.", "The crystal's relaxation moved far from the starting structure.", "Learned potentials relaxed some other structures of this formula and put them higher, and DFT didn't calculate them, so one may still be lower.", "The magnetic order is undecided, since the lowest states are too close to rank with confidence."]}, "run_times": {"this_property": ["Our DFT code, r²SCAN+rVV10 single point with Bader charges (10 atoms, 768 k-points, spin-polarised): 37 s on 16 vCPUs (Intel Xeon)."]}}